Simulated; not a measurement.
{"formula": "K2TaCl6", "space_group": "Fm-3m", "property": "refractive index and optical absorption", "method": {"name": "r²SCAN+rVV10 by independent particles, moved to HSE06's gap, without excitons, local fields, phonons or spin–orbit coupling", "program": "dft", "known_error": "We have no test on magnets, and in our tests on 54 other crystals with direct gaps over 1.2 eV, it missed the refractive index measured below the gap by 3% on average."}, "notes": ["Spin–orbit coupling, which is left out, may change the gap and this spectrum.", "The onsets share the error of HSE06's gap. In our one test on a magnet of a 4d or 5d metal HSE06's gap was about 2 eV wider than the measured one, and in 44 magnetic insulators of 3d metals it missed by 0.7 eV on average.", "Coordinates of k are in the reciprocal axes of the conventional cell.", "The remaining notes are on the crystal's structure and ground state.", "A real form can lie above another if it is made at high pressure or temperature. DFT can also misrank two forms, as r²SCAN puts rutile above anatase, and hcp Co above bcc.", "Without a U, the gap in r²SCAN+rVV10 of a compound with moments on an open d shell can be several times too narrow.", "The magnetic orders were compared without spin–orbit coupling, which is strong on Ta, and can change which is lowest.", "r²SCAN+rVV10 can choose the wrong magnetic order, or give one to a crystal that really has none."], "caution": "Some of these results are doubtful; see the notes after them.", "structure": {"cell": {"a": 9.799}, "sites": [["K", "8c", 0.25, 0.25, 0.25], ["Ta", "4a", 0, 0, 0], ["Cl", "24e", 0.2454, 0, 0]], "relaxed_in": "r²SCAN+rVV10", "starting_structure": "a measured one from the Crystallography Open Database"}, "values": {"refractive_index_at_long_wavelengths": 2.03, "electronic_permittivity": 4.12, "refractive_index_at_589_nm": 1.52, "abbe_number": null, "onset_of_direct_absorption_at_1_per_μm_eV": 1.46, "onset_above_band_gap_eV": 0.3, "onset_of_direct_absorption_at_10_per_μm_eV": 1.47, "direct_absorption_at_589_nm_per_μm": 0, "efficiency_of_an_ideal_solar_cell_0.5_μm_thick_by_direct_absorption_percent": 9.6}, "measured": ["Measured on K2TaCl6 (phase not stated): refractive index 1.789."], "ground_state": {"method": "r²SCAN+rVV10", "program": "dft", "energy_above_hull_meV_per_atom": 7, "magnetic_order": "ferromagnetic"}, "notes_on_the_results": {"notes": ["Every transition is moved up by 1.00 eV, which makes the least direct gap 1.46 eV, as in HSE06. The band gap in HSE06 is 1.17 eV, and without phonons nothing is absorbed between the two.", "The transition across r²SCAN+rVV10's least direct gap, at a point near k = (0.59, 0.32, 0.32), is weak: its Kane energy 2|p|²/m is 0.06 eV, as a mean over polarisations. No transition at that point up to 3.0 eV higher has a mean Kane energy of 1 eV. But absorption is strong just above that gap, so the transition across the least direct gap doesn't describe the edge.", "Up to 8 eV, the mean ε₂, smoothed, has peaks of 7.2 at 1.6 eV and 3.6 at 5.4 eV.", "The mean index rises by 0.5667 from 656 to 486 nm, for an Abbe number of 0.9, which doesn't count, since the crystal absorbs at or near those wavelengths.", "Sunlight (AM1.5G) offers 41.6 mA/cm² above the band gap of 1.17 eV, of which a film 500 nm thick on a mirror, with no reflection at its front, absorbs 12.4 by direct transitions. With only the radiative loss of a perfect absorber with that gap, a film's efficiency would be 9.6%. That is as uncertain as the absorption near the edge.", "The shift exceeds the gap that it corrects, so the strength of the absorption near the edge is uncertain. Where that absorption is strong, the index is uncertain too, even at long wavelengths. In a magnet one shift for all transitions is crude, and those within an ion's own shell, which colour many such crystals, are missing. Its magnetic order, with its orbitals, has less symmetry than the given structure, and so adds to any difference between polarisations. Domains, or warmth, would average that part out.", "The order of its spins splits polarisations that the given structure makes alike, so the spread of the onsets is unsure, and the birefringence may owe something to that order.", "The remaining notes are on the crystal's structure and ground state.", "Its volume ends 6% smaller than in the measured structure from which it began, which is beyond the usual error.", "Another structure of this formula, one built by analogy with a form of K₂NbCl₆, in space group P4/mnc, lies 6 meV per atom below the crystal.", "A distortion to a lower symmetry strains the crystal by up to 1.4% and shifts atoms by up to 0.01 Å, which is averaged out in the structure that is given."]}, "run_times": {"this_property": ["HSE06 single point with band energies (9 atoms, 3×3×3 k-mesh, bands at 5 k-points, spin-polarised): 21 s on 16 vCPUs (AMD EPYC).", "r²SCAN+rVV10 single point with independent-particle optics, 2 runs (9 atoms, 243 k-points, spin-polarised): 22 s (1 k-point for the optics, 17 empty bands) and 3.3 min (48 empty bands) on 16 vCPUs (AMD EPYC).", "Together these used 65 vCPU-minutes."]}}